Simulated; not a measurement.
{"formula": "MgGa2SiAs4", "space_group": "I-42m", "property": "point defect", "of": {"defect": "Mg on Ga's site"}, "method": {"name": "DD-RSH-CAM supercell at one k-point, with the atoms held where r²SCAN left them after a search in PBEsol, and corrected for its size", "program": "VASP 6.6.1, with our DFT code for the band gap and the permittivities, and pydefect 0.10.1 for the correction", "known_error": "This sort of defect wasn't checked systematically, but donors' levels deeper than 0.1 eV were 0.4 eV from measured ones on average, and anion vacancies' 0.2 eV."}, "notes": ["Charges from +1 to −1 were calculated, in a supercell of 48 atoms whose images lie 10.7 Å apart. There, at one mean-value k-point, away from Γ, VASP relaxed eight defect structures with PBEsol, and then, with r²SCAN, the best at each charge that the defect held. A relaxation stops, often at its first step in the second functional, once it is predicted to gain under 4 meV more in the first or 8 meV in the second, and that gain is counted. One that runs out of steps may have up to 50 meV left. The size correction (after Kumagai and Oba) uses a static permittivity of 12.5.", "Only the nearest neighbours are listed, so longer bonds may be left out.", "The remaining notes are on the crystal's structure and ground state.", "The gap in r²SCAN is typically 20 to 30% too narrow, by our tests."], "caution": "Some of these results are doubtful; see the notes after them.", "values": {"host_band_gap_eV": 1.71, "stable_charges": [0, -1], "transition_levels": [{"charges": "0/-1", "above_valence_band_eV": null, "below_conduction_band_eV": null}]}, "structure": {"cell": {"a": 5.769, "c": 11.111}, "sites": [["Mg", "2a", 0, 0, 0], ["Ga", "4d", 0, 0.5, 0.25], ["Si", "2b", 0, 0, 0.5], ["As", "8i", 0.2341, 0.2341, 0.3751]], "relaxed_in": "r²SCAN", "starting_structure": "a calculated one from the Alexandria database"}, "ground_state": {"method": "r²SCAN", "program": "our DFT code", "energy_above_hull_meV_per_atom": 14, "magnetic_order": "none"}, "notes_on_the_results": {"notes": ["VASP then ran DD-RSH-CAM on two of the defect's structures and on the perfect cell, with the atoms held. Those are the states that were stable in r²SCAN or might become so, and the hybrid hasn't tested any other charge. The valence-band top is the perfect cell's highest level, moved by r²SCAN's step from its k-point to the true top, and the gap of 1.7 eV is DD-RSH-CAM's by our DFT code. DD-RSH-CAM's share of exact exchange falls from 100% at short range to 10% at long range, which is the inverse of the crystal's electronic permittivity, and is half way between at 0.4 Å.", "A carrier is widely spread in the hybrid. In so small a cell its exchange with itself and the size correction then make its level too deep, so that isn't settled. In our tests such acceptors came out 0.15 to 0.35 eV deeper than measured.", "As the Fermi level rises through the gap, the defect's charge goes from 0 to −1. (0/−1) isn't settled, and came out 0.20 eV above the valence-band top and 1.51 eV below the conduction-band bottom. No positive state was found to be stable in the gap.", "Counting from the valence-band top, the study from r²SCAN's energies, in HSE06's gap of 1.6 eV, has (0/−1) shallow, about 0.038 eV from the valence-band top by a hydrogen-like model.", "At a charge of −1, it has 4 As at 2.55 Å, where Ga had 4 As at 2.47 Å. At a charge of 0, with one unpaired electron and 47% of the atoms' spin on five As, it has 4 As at 2.55 to 2.58 Å, where Ga had 4 As at 2.47 Å.", "At a charge of 0 a carrier has a wide orbital, which in so small a cell gains up to 0.18 eV too much by exchange with itself, so it may be bound that much less."]}, "run_times": {"this_property": ["Our DFT code, r²SCAN DFPT permittivity and Born charges with their ground state (8 atoms, 147 k-points, 8×8×8 k-mesh for the density and further k-points of its own for the field's response): 35 s on 16 vCPUs (AMD EPYC).", "Our DFT code, RPA@r²SCAN dielectric matrix at one q-point with its ground state (8 atoms, 4 k-points, 771 empty bands, 150 eV screening cutoff): 13 s on 16 vCPUs (AMD EPYC).", "Our DFT code, DD-RSH-CAM single point (8 atoms, 75 k-points): 37 s on 16 vCPUs (AMD EPYC).", "Our DFT code, DD-RSH-CAM's screened stand-in single point with band energies (8 atoms, 75 k-points, bands at 2 k-points): 58 s on 16 vCPUs (AMD EPYC).", "Our DFT code, r²SCAN single point (8 atoms, 75 k-points): 7 s on 4 vCPUs (AMD EPYC).", "Our DFT code, HSE06 single point with band energies (8 atoms, 75 k-points, bands at 2 k-points): 46 s on 16 vCPUs (AMD EPYC).", "Our DFT code, r²SCAN single point with band energies (8 atoms, 5×5×5 k-mesh, bands at 4 k-points): 8 s on 4 vCPUs (AMD EPYC).", "Our DFT code, r²SCAN DFPT Γ-point phonons, permittivity and Born charges with their ground state (8 atoms, 147 k-points, 8×8×8 k-mesh for the density and further k-points of its own for the field's response): 46 s on 16 vCPUs (AMD EPYC).", "pydefect, finite-size charge corrections, 8 runs: 2 to 3 s each on 4 vCPUs (AMD EPYC), summing to 17 s.", "Its runs, timed or not, include those on the perfect crystal, and the semilocal search for the defect's structures."]}}